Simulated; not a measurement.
{"formula": "KTmTe2", "space_group": "R-3m", "property": "band gap", "method": {"name": "HSE06, without phonons or spin–orbit coupling, but for the values that name the coupling", "program": "our DFT code", "known_error": "In our tests on six semiconductors with 4f electrons in the core, HSE06's gap was narrower than the measured one, mostly an edge of absorption, by 0.35 eV on average and by up to 0.6."}, "notes": ["Real 4f levels can lie within the gap, and absorb light below it.", "Coordinates of k are in the reciprocal axes of the conventional cell.", "The remaining notes are on the crystal's structure and ground state.", "Tm is calculated as trivalent, with its 4f electrons held in the core, so their moment and levels are left out. Its PAW file is pslibrary's, regenerated with an added f projector that was set by agreement with VASP.", "Tm's empty 4f level may really lie below the conduction band, and narrow the gap.", "The ground state's values with spin–orbit coupling are our DFT code's without it, plus the changes that VASP finds in r²SCAN, since our DFT code can't add it with our PAW files that hold 4f electrons in the core."], "caution": "The crystal's structure or ground state is in some doubt; see the notes after the results.", "structure": {"cell": {"a": 4.41, "c": 24.25}, "sites": [["K", "3a", 0, 0, 0], ["Tm", "3b", 0, 0, 0.5], ["Te", "6c", 0, 0, 0.2362]], "relaxed_in": "r²SCAN+rVV10", "starting_structure": "a calculated one from the Alexandria database"}, "values": {"band_gap_eV": 1.98, "gap_type": "indirect", "valence_top_at": "Γ", "conduction_bottom_at": "zone-boundary point k = (0, 0.5, 1)", "least_direct_gap_eV": 3.12, "least_direct_gap_at": "Γ", "band_gap_with_spin_orbit_eV": 1.67, "least_direct_gap_with_spin_orbit_eV": 2.71}, "ground_state": {"method": "r²SCAN+rVV10", "program": "our DFT code", "energy_above_hull_meV_per_atom": 0, "band_gap_eV": 1.61, "band_gap_with_spin_orbit_eV": 1.3, "magnetic_order_without_4f_moments": "none"}, "notes_on_the_results": {"notes": ["The gap with spin–orbit coupling is HSE06's, less the 0.31 eV that the coupling takes from the gap in VASP's r²SCAN on this structure. That is only an estimate, and may be too wide, since VASP's band edges weren't searched for. The least direct gap with it is estimated in the same way. The coupling can't be added in our DFT code, since our PAW files with 4f electrons in the core are only scalar-relativistic.", "The remaining notes are on the crystal's structure and ground state.", "The ground state's band edges weren't searched for again with spin–orbit coupling, so its gap with that may be too wide."]}, "run_times": {"this_property": ["Our DFT code, HSE06 single point with band energies (4 atoms, 75 k-points, bands at 3 k-points): 35 s on 16 vCPUs (Intel Xeon)."]}}